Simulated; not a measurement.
{"formula": "Gd6IrO12", "space_group": "R-3", "property": "lattice thermal conductivity", "of": {"temperature_K": 300}, "method": {"name": "the phonons' Boltzmann equation with three-phonon, four-phonon and isotope scattering but none by spins, and wave-like tunnelling between branches, on forces from r²SCAN", "program": "The DFT code, phono3py 4.13 and FourPhonon 1.3, with our own scripts for the force constants", "known_error": "In our test of r²SCAN near 300 K on 44 crystals that are bonded in three dimensions, it lay typically 13% above single crystals' measured values and 50% above polycrystals', and one in ten was off by a factor of 2. None of those was a metal or a magnet, or held hydrogen."}, "notes": ["The crystal is taken as perfectly ordered, and any mixing of its elements on one kind of site, as in a solid solution, would usually lower the conductivity, and greatly if their masses differ widely.", "The conductivity is a mean over directions, for the perfect lattice as it is at 0 K, whether or not that survives to this temperature.", "The force constants were fitted to the forces in 38 randomly displaced supercells, with Born charges found by perturbation theory with PBEsol+U, on the crystal as relaxed in that, with a U of 2.5 eV on Ir.", "The forces are those of the antiferromagnetic state that was calculated, at 0 K. Heat that the spins carry is left out, and so is their scattering of phonons. That scattering would lower the lattice's part, above all where the spins are disordered. In our test at 300 K, MnF₂, MnO and MnTe, and NiO and Fe₂O₃ with a U, came out at 0.7 to 1.4 times their measured conductivities, but Cr₂O₃ at 3.4 times.", "The strongest bonds set the cubic forces' share, which says little of a loosely held atom.", "The carriers' medians are weighted by the heat that each mode carries, and that of the free path needn't be the product of the other two. These medians follow whichever modes still carry the heat, so more scattering can raise them.", "Branches are counted from the lowest at each wavevector.", "The phonons' mesh has 375 wavevectors, and a listed mode's share of the heat is that of all its equivalent wavevectors together. The modes nearest Γ also stand for the longer waves that the mesh misses, so their shares, and those of the lowest frequencies, depend on the mesh.", "Tunnelling between branches is in the conductivity, and is left out of the shares of the heat and of the medians.", "The grains' walls are taken to scatter every phonon. The values by axis within one grain have the bulk crystal's tunnelling.", "The heat capacity and the diffusivity too are the vibrations' alone.", "Wavevectors q are in the reciprocal axes of the conventional cell.", "The values leave out spin–orbit coupling.", "The remaining notes are on the crystal's structure and ground state.", "With spin–orbit coupling a gap in r²SCAN is usually too narrow, so it needn't be nearer the real one than the gap without.", "The magnetic orders were compared without spin–orbit coupling, which is strong on Ir, and can change which is lowest.", "r²SCAN can choose the wrong magnetic order, or give one to a crystal that really has none."], "caution": "The crystal's structure or ground state is in some doubt; see the notes after the results.", "structure": {"cell": {"a": 9.893, "c": 9.455}, "sites": [["Gd", "18f", 0.0447, 0.2558, 0.6452], ["Ir", "3a", 0, 0, 0], ["O", "18f", 0.0345, 0.2247, 0.4019], ["O", "18f", 0.0418, 0.1839, 0.8904]], "relaxed_in": "r²SCAN", "starting_structure": "a guess, made by putting other elements into another crystal's structure, and relaxing or resizing it with learned potentials"}, "values": {"conductivity_W_per_m_K": 4.7, "conductivity_by_axis_W_per_m_K": {"a": 4.3, "b": 4.3, "c": 5.4}, "isotopically_pure_conductivity_W_per_m_K": 4.7, "conductivity_in_100_nm_grains_W_per_m_K": 3.0, "conductivity_by_axis_within_one_100_nm_grain_W_per_m_K": {"a": 2.8, "b": 2.8, "c": 3.4}, "frequency_below_which_heat_is_carried_in_100_nm_grains_cm-1": {"50%": 61, "90%": 171}, "percent_of_heat_by_the_lowest_three_branches_in_100_nm_grains": 66, "lattice_thermal_diffusivity_mm2_per_s": 2.0, "isochoric_heat_capacity_MJ_per_m3_K": 2.39, "heat_carriers": {"median_free_path_nm": 53, "median_speed_km_per_s": 2.7, "median_lifetime_ps": 17, "percent_of_heat_capacity_that_carries_half_the_heat": 0.58}, "frequency_below_which_heat_is_carried_cm-1": {"50%": 52, "90%": 125}, "percent_of_heat_by_frequency_cm-1": {"0 to 50": 49, "50 to 100": 35, "100 to 150": 9, "150 to 200": 2, "200 to 250": 0, "250 to 300": 0, "over 300": 5}, "percent_of_heat_by_branch": {"1": 25, "2": 31, "3": 23, "4": 3, "5": 1, "6": 1, "7 to 57": 17}, "modes_that_carry_the_most_heat": [{"branch": 2, "at": "q = (1/5, 0, 0)", "equivalent_wavevectors": 6, "frequency_cm-1": 22, "speed_km_per_s": 2.8, "lifetime_ps": 84, "percent_of_heat": 6.9}, {"branch": 3, "at": "q = (1/5, 0, 0)", "equivalent_wavevectors": 6, "frequency_cm-1": 41, "speed_km_per_s": 5.1, "lifetime_ps": 21, "percent_of_heat": 5.7}, {"branch": 3, "at": "q = (0, 1/5, 1/5)", "equivalent_wavevectors": 6, "frequency_cm-1": 56, "speed_km_per_s": 5.1, "lifetime_ps": 21, "percent_of_heat": 4.9}, {"branch": 1, "at": "q = (1/5, 0, 1/5)", "equivalent_wavevectors": 6, "frequency_cm-1": 30, "speed_km_per_s": 2.7, "lifetime_ps": 50, "percent_of_heat": 3.4}, {"branch": 1, "at": "q = (1/5, 0, 0)", "equivalent_wavevectors": 6, "frequency_cm-1": 21, "speed_km_per_s": 2.7, "lifetime_ps": 43, "percent_of_heat": 3.3}, {"branch": 3, "at": "q = (0, 0, 1/5)", "equivalent_wavevectors": 2, "frequency_cm-1": 38, "speed_km_per_s": 5.3, "lifetime_ps": 34, "percent_of_heat": 3.2}, {"branch": 3, "at": "q = (1/5, 0, 1/5)", "equivalent_wavevectors": 6, "frequency_cm-1": 55, "speed_km_per_s": 4.8, "lifetime_ps": 15, "percent_of_heat": 3.2}, {"branch": 2, "at": "q = (0, 0, 1/5)", "equivalent_wavevectors": 2, "frequency_cm-1": 20, "speed_km_per_s": 2.9, "lifetime_ps": 100, "percent_of_heat": 3.0}], "heat_capacity_weighted_anharmonic_linewidth_percent_of_frequency": 2.1, "cubic_forces_at_classical_thermal_displacements_percent_of_harmonic": 14, "four_phonon_percent_of_heat_carrying_phonons_scattering": 6, "tunnelling_percent_of_conductivity": 8}, "ground_state": {"method": "r²SCAN", "program": "dft", "energy_above_hull_meV_per_atom": 0, "magnetic_order": "antiferromagnetic"}, "notes_on_the_results": {"notes": ["The conductivity would be 6% higher without four-phonon scattering, and unchanged in the relaxation-time approximation.", "Our own correction for the longest sound waves, which phono3py's mesh samples poorly, gives 16% of the conductivity.", "Tunnelling isn't calculated again for the mean values without four-phonon scattering, with one isotope of each element and in grains, but is held at 0.38 W/(m K).", "By the fitted force constants, the lowest optical mode at Γ is 85 cm⁻¹, moving the atoms mostly perpendicular to c, with 95% of its kinetic energy on Gd; and the lowest mode of the waves that double the cell, at q = (0, 1/2, 1), is 62 cm⁻¹, moving the atoms mostly perpendicular to c, with 88% of its kinetic energy on Gd and 12% on O.", "A separate calculation of its harmonic spectrum, by frozen waves, found no imaginary mode at its own wavevectors.", "The remaining notes are on the crystal's structure and ground state.", "The ground state's band edges weren't searched for again with spin–orbit coupling, so its gap with that may be too wide.", "Without a U, the gap in r²SCAN of a compound with moments on an open d shell can be several times too narrow."]}, "run_times": {"this_property": ["Drawing of randomly displaced supercells: 3 s on 4 vCPUs (AMD EPYC).", "r²SCAN single point, 42 runs (spin-polarised): from 52 s (114 atoms, 4 k-points) to 9.0 min (190 atoms, 9 k-points) on 16 vCPUs, summing to 1.8 h.", "PBEsol+U single point (38 atoms, 3×3×3 k-mesh, spin-polarised): 22 s on 4 vCPUs (AMD EPYC).", "PBEsol+U single point, 2 runs (38 atoms, spin-polarised): 18 s (80 k-points) and 25 s (96 k-points) on 16 vCPUs (AMD EPYC).", "PBEsol+U relaxation (38 atoms, 50 k-points, spin-polarised, 6 steps): 30 s on 16 vCPUs (AMD EPYC).", "PBEsol+U single point with band energies, 2 runs (38 atoms, 80 k-points, spin-polarised): 38 s (bands at 42 k-points) and 57 s (bands at 72 k-points) on 16 vCPUs (AMD EPYC).", "PBEsol+U DFPT permittivity and Born charges with their ground state (38 atoms, 80 k-points, 96-point k-mesh for the field's response in a reduced basis, spin-polarised): 27 min on 32 vCPUs (Intel Xeon).", "phono3py and FourPhonon, phonon Boltzmann transport with three-phonon scattering and randomly sampled four-phonon processes, after a fit of force constants to given forces (19 atoms, 375 three-phonon q-points): 3.6 min on 16 vCPUs (AMD EPYC).", "Together these used 45 vCPU-hours."]}}